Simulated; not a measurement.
{"series": "Sb adatoms on faces of Mo", "what_changes": "the face", "about": "These values are gathered from the members' own records, and the series may have further members that aren't given here. A pair of members is compared in the methods that have both. The methods disagree on it if two put it in opposite orders, each by more than any stated margin, and it's otherwise too close to tell if one is within that margin. Signs are counted likewise. A percentage is null where the mean size is within the margin. Agreement between methods doesn't show that they're right.", "quantities": [{"quantity": "barrier for hopping, in the easiest direction, in eV", "methods_and_checks": ["Plane-wave PAW in the DFT code. Sites and paths were searched on a learned potential that was corrected to each member's first method, and were converged in every semilocal one, while any hybrid's values are single points. A barrier for hopping is the highest saddle on the lowest route that was found from the adatom's lowest site to a copy of it, less that site's energy. On flat faces, mostly of metals, r²SCAN+rVV10's barriers have a median error of 26% against 87 measurements, which misses our mark of 20%."], "members": [{"member": "Mo(100)", "note": "Its own record lists a doubt.", "PBEsol": 1.313, "r²SCAN+rVV10": 1.212, "RPBE": 1.08}, {"member": "Mo(110)", "r²SCAN+rVV10": 0.617, "PBEsol": 0.594, "RPBE": 0.544}, {"member": "Mo(211)", "note": "Its own record lists a doubt.", "r²SCAN+rVV10": 0.528, "PBEsol": 0.493, "RPBE": 0.442}], "agreement": {"margin": 0.02, "all methods": {"on_each_member's_sign": {"agree": 3, "disagree": 0}, "on_each_pair's_order": {"agree": 3, "disagree": 0}}, "r²SCAN+rVV10 against PBEsol": {"on_each_member's_sign": {"agree": 3, "disagree": 0}, "on_each_pair's_order": {"agree": 3, "disagree": 0}, "mean_difference": -0.0143, "mean_absolute_difference_as_percent_of_the_mean_size": 6.6, "mean_absolute_difference_in_changes_between_members_as_percent_of_their_mean_size": 16.6}, "RPBE against PBEsol": {"on_each_member's_sign": {"agree": 3, "disagree": 0}, "on_each_pair's_order": {"agree": 3, "disagree": 0}, "mean_difference": -0.111, "mean_absolute_difference_as_percent_of_the_mean_size": 13.9, "mean_absolute_difference_in_changes_between_members_as_percent_of_their_mean_size": 22.3}}}, {"quantity": "barrier for exchange with a surface atom, in eV", "methods_and_checks": ["Plane-wave PAW in the DFT code. Sites and paths were searched on a learned potential that was corrected to each member's first method, and were converged in every semilocal one, while any hybrid's values are single points. In an exchange the adatom takes a surface atom's place, and that atom becomes the adatom. On flat faces, mostly of metals, r²SCAN+rVV10's barriers have a median error of 26% against 87 measurements, which misses our mark of 20%."], "members": [{"member": "Mo(100)", "note": "Its own record lists a doubt.", "PBEsol": 1.714, "r²SCAN+rVV10": 1.776, "RPBE": 1.546}, {"member": "Mo(211)", "note": "Its own record lists a doubt.", "r²SCAN+rVV10": 1.728, "PBEsol": 1.665, "RPBE": 1.527}], "agreement": {"margin": 0.02, "all methods": {"on_each_member's_sign": {"agree": 2, "disagree": 0}, "on_each_pair's_order": {"agree": 0, "disagree": 0, "too_close_to_tell": 1}}, "r²SCAN+rVV10 against PBEsol": {"on_each_member's_sign": {"agree": 2, "disagree": 0}, "on_each_pair's_order": {"agree": 1, "disagree": 0}, "mean_difference": 0.0625, "mean_absolute_difference_as_percent_of_the_mean_size": 3.7, "mean_absolute_difference_in_changes_between_members_as_percent_of_their_mean_size": 2.0}, "RPBE against PBEsol": {"on_each_member's_sign": {"agree": 2, "disagree": 0}, "on_each_pair's_order": {"agree": 0, "disagree": 0, "too_close_to_tell": 1}, "mean_difference": -0.153, "mean_absolute_difference_as_percent_of_the_mean_size": 9.1, "mean_absolute_difference_in_changes_between_members_as_percent_of_their_mean_size": 61.2}}}, {"quantity": "adsorption energy, in eV", "methods_and_checks": ["Plane-wave PAW in the DFT code. Sites and paths were searched on a learned potential that was corrected to each member's first method, and were converged in every semilocal one, while any hybrid's values are single points. An adsorption energy is from the clean slab and the free atom, and is negative where the atom binds. Against 26 measured adsorption energies of metal atoms, nearly all on metals, r²SCAN+rVV10's median error is 26% (0.53 eV; always guessing the measured median gives 15%), and it binds too strongly in 21. That misses our mark of 10%."], "members": [{"member": "Mo(100)", "note": "Its own record lists a doubt.", "PBEsol": -5.72, "r²SCAN+rVV10": -5.484, "RPBE": -4.66}, {"member": "Mo(110)", "r²SCAN+rVV10": -4.87, "PBEsol": -5.029, "RPBE": -4.126}, {"member": "Mo(211)", "note": "Its own record lists a doubt.", "r²SCAN+rVV10": -5.331, "PBEsol": -5.504, "RPBE": -4.473}], "agreement": {"margin": 0.02, "all methods": {"on_each_member's_sign": {"agree": 3, "disagree": 0}, "on_each_pair's_order": {"agree": 3, "disagree": 0}}, "r²SCAN+rVV10 against PBEsol": {"on_each_member's_sign": {"agree": 3, "disagree": 0}, "on_each_pair's_order": {"agree": 3, "disagree": 0}, "mean_difference": 0.189, "mean_absolute_difference_as_percent_of_the_mean_size": 3.5, "mean_absolute_difference_in_changes_between_members_as_percent_of_their_mean_size": 11.1}, "RPBE against PBEsol": {"on_each_member's_sign": {"agree": 3, "disagree": 0}, "on_each_pair's_order": {"agree": 3, "disagree": 0}, "mean_difference": 0.998, "mean_absolute_difference_as_percent_of_the_mean_size": 18.4, "mean_absolute_difference_in_changes_between_members_as_percent_of_their_mean_size": 22.7}}}]}